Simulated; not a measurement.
{"formula": "RaLa2H8", "space_group": "Immm", "property": "electric field gradients and quadrupole couplings", "method": {"name": "r²SCAN", "program": "dft", "known_error": "In our tests on 74 crystals, 83 quadrupole couplings of various elements lay typically 10% from the measured ones, and within 25% four times in five, though small ones can be far off."}, "notes": ["The gradients are for atoms at rest. Vzz is the tensor's principal value of largest size. A coupling is the size of eQVzz/h, for the isotope's tabulated quadrupole moment Q (Stone, IAEA, INDC(NDS)-0833, 2021). A site's number counts its element's sites in the structure's order.", "We haven't compared a gradient at Ra with measurement, so the known error doesn't cover it.", "Our tests had no ²H.", "The values leave out spin–orbit coupling.", "The remaining notes are on the crystal's structure and ground state.", "Nearly all the compounds of Ra from which the hull is built are copies of like elements' compounds, so a missing competing phase is likelier than usual.", "The gap in r²SCAN is typically 20 to 30% too narrow, by our tests."], "structure": {"cell": {"a": 4.015, "b": 6.062, "c": 12.223}, "sites": [["Ra", "2a", 0, 0, 0], ["La", "4i", 0, 0, 0.3177], ["H", "4h", 0, 0.1879, 0.5], ["H", "4j", 0.5, 0, 0.1779], ["H", "8l", 0, 0.2831, 0.1682]], "relaxed_in": "r²SCAN", "starting_structure": "a guess, made by putting other elements into another crystal's structure, with its cell estimated from like compounds, by learned potentials and a fit to DFT's volumes"}, "values": {"sites": {"Ra": {"Vzz_1e21_V_per_m2": -14.0, "asymmetry": 0.75}, "La": {"Vzz_1e21_V_per_m2": -6.18, "asymmetry": 0.26, "Vzz_axis": "along a", "isotope": "139La", "quadrupole_coupling_size_MHz": 30.8, "highest_NQR_line_MHz": 6.55}, "H1": {"Vzz_1e21_V_per_m2": 0.136, "asymmetry": 0.39, "isotope": "2H", "quadrupole_coupling_size_MHz": 0.0094, "highest_NQR_line_MHz": 0.008}, "H2": {"Vzz_1e21_V_per_m2": -0.133, "asymmetry": 0.43, "isotope": "2H", "quadrupole_coupling_size_MHz": 0.0092, "highest_NQR_line_MHz": 0.0079}, "H3": {"Vzz_1e21_V_per_m2": -0.151, "asymmetry": 0.47, "isotope": "2H", "quadrupole_coupling_size_MHz": 0.01, "highest_NQR_line_MHz": 0.009}}}, "ground_state": {"method": "r²SCAN", "program": "dft", "energy_above_hull_meV_per_atom": 24, "magnetic_order": "none"}, "run_times": {"this_property": ["r²SCAN single point with electric field gradients (11 atoms, 243 k-points): 12 s on 4 vCPUs (Intel Xeon)."]}}